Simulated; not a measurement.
{"formula": "Mg6Rh2Ir", "space_group": "P-3m1", "property": "Bader charges", "method": {"name": "r²SCAN, with Bader's analysis of the density", "program": "our DFT code", "known_error": "In our tests on over 100 crystals, our DFT code's and VASP's mean charges of an element differed by 0.01 e in the median, and by about 0.3 e at most, in perchlorates, where our DFT code's match a calculation with all the electrons."}, "notes": ["Sites are numbered by element in the order of the structure's list, and are given only where an element's atoms differ by 0.05 e or more.", "A Bader charge is not an oxidation state: in a salt it's usually smaller, and in an alloy it also counts how the atoms share the space.", "Our own script averages the atoms' charges, and gives any maximum of the density on a bond between two like atoms of a non-metal or metalloid to those atoms.", "Electrons between the atoms, as in an electride, count as an atom's unless the density has a maximum there.", "The values leave out spin–orbit coupling."], "values": {"mean_charges_e": {"Mg": 1.5, "Rh": -3.24, "Ir": -2.52}, "charges_of_unlike_sites_e": {"Mg1": 1.5, "Mg2": 1.58, "Mg3": 1.42}, "mean_basin_volumes_Å3": {"Mg": 6.3, "Rh": 39.8, "Ir": 31.4}}, "structure": {"cell": {"a": 4.492, "c": 8.504}, "sites": [["Mg", "2c", 0, 0, 0.2982], ["Mg", "2d", "1/3", "2/3", 0.0898], ["Mg", "2d", "1/3", "2/3", 0.4354], ["Rh", "2d", "1/3", "2/3", 0.76], ["Ir", "1a", 0, 0, 0]], "relaxed_in": "r²SCAN", "starting_structure": "a calculated one from the Alexandria database"}, "ground_state": {"method": "r²SCAN", "program": "our DFT code", "energy_above_hull_meV_per_atom": 63, "magnetic_order": "none"}, "run_times": {"this_property": ["Our DFT code, r²SCAN single point with Bader charges (9 atoms, 726 k-points): 19 s on 4 vCPUs (AMD EPYC)."]}}